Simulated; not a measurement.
{"formula": "Y4MgCo", "space_group": "F-43m", "property": "magnetic ground state among collinear orders", "method": {"name": "r²SCAN", "program": "dft", "known_error": "On metals of V to Ni other than oxides and halides in our tests, it told rightly whether a magnet has a net moment or is an antiferromagnet in 82 of 96, made strong magnets' net moments 14% too large on average, and gave moments to 13 of 22 that have no magnetic order. Its competing phases and elements may have used any of our builds. Put on one zero, their energies agreed within 0.13 meV per atom in nine of ten, but about one magnetic run in fifty ended in another state."}, "notes": ["The moments are spins alone, and a site's is that within a sphere whose radius is about 0.4 of its atom's shortest bond.", "A label such as Y1 counts that element's sites, in the structure's order.", "r²SCAN puts the magnetic metals Cr, Fe and Co too low in energy beside many of their compounds, so one that has been made can seem unstable, most of all where that element is among its competing phases.", "Plain r²SCAN's moments in the antiferromagnetic metals that we tested were about right where the measured ones are large, but 1 to 2 μB too high where those are about 2 μB or less. Plain r²SCAN also gives moments, small or large, to many metals that have no magnetic order."], "caution": "Some of these results are doubtful; see the notes after them.", "values": {"magnetic_order": "antiferromagnetic", "kind_of_order_is_decided_in_this_method": true, "net_moment_μB_per_formula_unit": 0.0, "site_moments_μB": {"Y1": [0.04, -0.04], "Y2": [0.2, -0.2, 0.0], "Y3": [0.11, -0.11], "Co": [0.78, -0.78]}, "list_of_orders": [{"order": "the ground state's order (spins opposed in 2/3 of the Co–Co pairs at 4.24 Å and none at 5.41 Å)", "energy_meV_per_magnetic_atom": -5.9}, {"order": "spins opposed in none of the Co–Co pairs at 4.24 Å and 2/3 at 5.41 Å", "energy_meV_per_magnetic_atom": -4.6}, {"order": "spins opposed in half of the Co–Co pairs at 4.24 Å and half at 5.41 Å", "energy_meV_per_magnetic_atom": -0.5}, {"order": "parallel spins on Co", "energy_meV_per_magnetic_atom": 0}]}, "structure": {"cell": {"a": 13.655}, "sites": [["Y", "16e", 0.0943, 0.0943, 0.0943], ["Y", "24f", 0.3118, 0, 0], ["Y", "24g", 0.5631, 0.25, 0.25], ["Mg", "16e", 0.3285, 0.3285, 0.3285], ["Co", "16e", 0.8901, 0.8901, 0.8901]], "relaxed_in": "r²SCAN", "starting_structure": "a calculated one from the Materials Project"}, "ground_state": {"method": "r²SCAN", "program": "dft", "energy_above_hull_meV_per_atom": 19}, "notes_on_the_results": {"notes": ["By their coarse meshes of k-points, the list's energies can be several meV off.", "Spins are opposed in 2/3 of the Co–Co pairs at 4.24 Å and in none at 5.41 Å. The spins form (100) layers 3.0 to 3.8 Å apart, two up and two down.", "This is the lowest state found from six collinear starts. The list's distances and energies, per Co, are from rougher runs with fewer k-points, on the structure relaxed from parallel spins. With the full k-points, and relaxed only where that promised a gain, this state lies 7.4 meV per Co below the state whose large Co spins are parallel. Relaxing this order promised next to no gain, so its structure is the one to which the parallel start relaxed. The list leaves out further states, from +0.4 up."]}}